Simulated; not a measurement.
{"title": "Selective deposition: the packing of a layer of SiMe₂Cl₂ [dichlorodimethylsilane] on amorphous HfO₂ with 6.7 OH per nm²", "series": [{"series": "Selective deposition: a layer of SiMe₂Cl₂ [dichlorodimethylsilane] on each surface", "what_changes": "the surface"}, {"series": "Selective deposition: a layer of each inhibitor on amorphous HfO₂ with 6.7 OH per nm²", "what_changes": "the inhibitor"}], "layer": "a layer of SiC₂H₆Cl from SiMe₂Cl₂, held by Si–O bonds, in place of some of the face's H", "equation": "SiMe₂Cl₂ + H* → SiC₂H₆Cl* + HCl", "notation": "A star marks what is bound to the surface.", "method": {"slab": "The slab was cut from a glass that the learned potential PET-MAD-S 1.6 quenched from the melt, and that r²SCAN+rVV10 relaxed to zero stress. Its lower part is held, and carries three split water molecules. That potential placed the water, and annealed the slab, and r²SCAN+rVV10 then chose among several forms. For this record DFT relaxed all but the 49 held atoms of the slab's 105 (Hf₂₈H₁₄O₆₃), in a periodic cell of 11.05 by 10.82 Å at 92° (1.19 nm²) that is 30 Å high.", "dft": "Plane-wave PAW DFT, with a cutoff of 540 eV (around which the plane waves fade out), the Γ point alone, Gaussian smearing of 0.01 eV and a dipole correction. Each gas is one molecule in a box, at the same cutoff. Structures were converged on r²SCAN+rVV10's own forces, nearly always to 0.04 eV/Å, and to 0.1 unless a doubt says otherwise, by our optimiser, in which a learned potential only chooses the next point. Each energy is then a single point with a search for lower electronic states, magnetic ones included. The values in HSE06-D3(BJ), optB88-vdW, rev-vdW-DF2 and ωB97M-V are such single points on r²SCAN+rVV10's structures, and not those methods' own minima or saddles.", "form": "Its form is the product of a first reaction on the clean face: exchange of its Cl with the face's O–H. Our rule on r²SCAN+rVV10's rates picked it as the likeliest to last, of the forms that were calculated.", "search": "Molecules were added one at a time, from 405 starts in all, which the potential PET-MAD (PET-MAD-S 1.6, learned from r²SCAN without spin), with D3(BJ) added, relaxed and ranked. In that search each took the lowest site that was left, and the earlier ones kept theirs, though DFT may have preferred other sites at each coverage. The best were also annealed from 450 K with a second learned potential. At each listed coverage DFT took a few steps from the best few of each search, and relaxed the lowest. A lower packing may exist."}, "known_errors": ["This method's transition states missed our check against measurements: r²SCAN+rVV10 put 18 of 19, mostly of small molecules on silicon and metals, lower against the gas than experiments do, and was off by 0.38 eV on average (76% of their mean size, or 3.7 decades in a rate at 250 °C), and rev-vdW-DF2 by 0.30 eV (59%). A second check judged r²SCAN+rVV10's mean errors by pass marks that we fixed beforehand. Its measurements are mostly of small molecules, and its desorptions mostly of weakly bound ones, near 200 K. The 55 free-energy barriers to desorption from metals were 22% off, mostly too high, which passes, but is no better than guessing one value for all (rev-vdW-DF2 was 30% off, mostly too low, and misses). Without Au and Ag r²SCAN+rVV10's error is 32%, which would miss. The 31 on bare oxides and graphite were 18% off, which passes (rev-vdW-DF2 was 29% off, and misses). The 20 prefactors of desorption were 1.5 decades off, mostly too high, which only just passes, but is no better than guessing one value for all. The 16 free-energy barriers to a first reaction on metals were 26% off, mostly too low, which misses (rev-vdW-DF2 was 26% off, mostly too low, and misses). The 14 free-energy barriers to a layer's decomposition on metals were 51% off, mostly too high, which misses, and is no better than guessing one value for all (rev-vdW-DF2 was 50% off, and misses). The worst was four times too high, in a perfect layer that left its fragments no free site, and 3 more layers gave no value. The 10 chances that a precursor reacts at a collision were 4.2 decades off, too high in 8, which misses, and is no better than guessing one value for all (rev-vdW-DF2 was 4.0 decades off, too high in 8, and misses). About half of those references are our estimates from the dose that saturates a face, whereas the calculation is for its best site. The 12 chances that H₂ or CH₄ reacts at a collision with a metal were 1.6 decades off, too high in 12, which passes (rev-vdW-DF2 was 1.0 decades off, too high in 10, and passes). The 43 full layers' densities were 27% off, which misses. On metals the outcome was right for 42 of 43 molecules that react on heating, and 18 of 27 that leave whole, which misses. Another 5 of its slowest cases hadn't ended. No rate was checked for a precursor of Mo, Ru or Hf, on a native oxide, or for any precursor on a layer.", "Of 30 random early layers that were searched again, twice as hard and from another seed, 28 (nine on conductors) were compared in r²SCAN+rVV10, as the other two had since been given another form. The full layer's count changed in 10 (36%), by one molecule in seven and by two in three, so its density is rough. At the same coverage the mean energy of adding moved by 0.05 eV on average (4% of its mean size), either way. The first molecule's moved by over 0.1 eV in five, and by 0.69 eV (32%) at most.", "This is one patch of 1.2 nm² of one glass, whose sites differ from each other and from other patches'.", "Every molecule takes one form, that of the first on the clean face, and counts only if it lies about as close to the face as that. Later reactions, such as further bonds to the face or cross-links, are left out, as are the barriers to adding each molecule. The cell holds a whole number of molecules, so the density comes in steps of 0.84 per nm². A real layer has disorder and gaps that so small a cell can't show.", "Energies are electronic ones, extrapolated to no smearing, with no zero-point, thermal or entropy terms and no spin–orbit coupling. They hold for this slab and coverage, and the slab's size wasn't varied for this case.", "These are calculated steps on ideal slabs, and no forecast of whether or where a film grows, even where the methods agree. A rule that we built on such steps called 22 of 50 published cases of selective deposition rightly (44%), where always saying “no selectivity” gets 25."], "coverages": {"about": "An energy of adding is the equation's, for each molecule that was added since the row before, and is negative where that is favourable. Heights are those of each molecule's top atom above the clean face's four highest heavy atoms. The hidden share and the widest opening (a circle's diameter) are of the molecules' van der Waals spheres, seen from straight above. The spacing is the mean distance to the nearest molecule's foot. Charges are Bader's, for each molecule's largest fragment. All but the energies are r²SCAN+rVV10's.", "in_order": [{"molecules": 0, "per_nm2": 0.0, "protons_on_the_face": {"O–H": 8}, "dipole_e_Å": 0.45, "levels_from_the_vacuum_eV": {"highest_filled": -5.68, "lowest_empty": -1.4}}, {"molecules": 1, "per_nm2": 0.8, "energy_of_adding_eV": {"r²SCAN+rVV10": -0.65, "rev-vdW-DF2": -0.56, "optB88-vdW": -0.69, "HSE06-D3(BJ)": -0.73, "ωB97M-V": -0.7}, "bonds_to_the_face": {"Si–O": {"for_each_molecule": 1.0, "mean_Å": 1.61}}, "heights_Å": [3.8], "spacing_Å": 10.8, "hidden_share": 0.24, "widest_opening_Å": 9.0, "charge_e": 0.83, "protons_on_the_face": {"O–H": 7}, "dipole_e_Å": 0.21, "levels_from_the_vacuum_eV": {"highest_filled": -6.06, "lowest_empty": -1.77}}, {"molecules": 2, "per_nm2": 1.7, "bonds_to_the_face": {"Si–O": {"for_each_molecule": 1.0, "mean_Å": 1.62}}, "heights_Å": [2.9, 3.8], "spacing_Å": 5.2, "hidden_share": 0.49, "widest_opening_Å": 4.9, "charge_e": 0.83, "protons_on_the_face": {"O–H": 6}, "dipole_e_Å": 0.2, "levels_from_the_vacuum_eV": {"highest_filled": -6.12, "lowest_empty": -1.79}}, {"molecules": 3, "per_nm2": 2.5, "bonds_to_the_face": {"Si–O": {"for_each_molecule": 1.0, "mean_Å": 1.63}}, "heights_Å": [2.7, 2.7, 4.7], "spacing_Å": 4.8, "hidden_share": 0.76, "widest_opening_Å": 3.2, "charge_e": 0.83, "protons_on_the_face": {"O–H": 5}, "dipole_e_Å": 0.27, "levels_from_the_vacuum_eV": {"highest_filled": -6.05, "lowest_empty": -1.67}}, {"molecules": 4, "per_nm2": 3.3, "is": "the full layer", "bonds_to_the_face": {"Si–O": {"for_each_molecule": 1.0, "mean_Å": 1.63}}, "heights_Å": [2.2, 2.6, 2.6, 5.0], "spacing_Å": 4.2, "hidden_share": 0.86, "widest_opening_Å": 2.3, "charge_e": 0.83, "protons_on_the_face": {"O–H": 4}, "dipole_e_Å": 0.17, "levels_from_the_vacuum_eV": {"highest_filled": -6.2, "lowest_empty": -1.84}}, {"molecules": 5, "per_nm2": 4.2, "is": "one more than the full layer", "bonds_to_the_face": {"Si–O": {"for_each_molecule": 1.0, "mean_Å": 1.63}}, "heights_Å": [2.6, 2.8, 3.0, 3.3, 5.0], "spacing_Å": 4.0, "hidden_share": 0.99, "widest_opening_Å": 0.4, "charge_e": 0.83, "protons_on_the_face": {"O–H": 3}, "dipole_e_Å": 0.25, "levels_from_the_vacuum_eV": {"highest_filled": -6.07, "lowest_empty": -1.69}}]}, "full_layer": {"criterion": "By our own criterion the layer is full once further molecules would each gain over 1.1 eV less than the first, on average. That includes 0.1 eV, as its first molecule lies deeper than in the separate calculation on the clean face. The rest is, roughly and within bounds of our own, how much more weakly a molecule could bind and still be taken up and stay at 200 °C.", "molecules": 4, "per_nm2": 3.3, "count_by_each_method_among_the_listed_coverages": {"r²SCAN+rVV10": 4, "rev-vdW-DF2": 4, "optB88-vdW": 4, "HSE06-D3(BJ)": 4, "ωB97M-V": 4}}, "values": [{"quantity": "the energy of adding the first molecule", "eV": {"r²SCAN+rVV10": -0.65, "rev-vdW-DF2": -0.56, "optB88-vdW": -0.69, "HSE06-D3(BJ)": -0.73, "ωB97M-V": -0.7}, "agreement": "The slab's 5 methods with dispersion agree on the sign, and span 0.17 eV, or 26% of r²SCAN+rVV10's value."}, {"quantity": "the mean energy of adding a molecule, up to the full layer", "eV": {"r²SCAN+rVV10": -0.35, "rev-vdW-DF2": -0.26, "optB88-vdW": -0.45, "HSE06-D3(BJ)": -0.48, "ωB97M-V": -0.47}, "agreement": "The slab's 5 methods with dispersion agree on the sign, and span 0.22 eV, or 63% of r²SCAN+rVV10's value."}], "structure": {"about": "The full layer as r²SCAN+rVV10 relaxed it, in Å, without the hydrogens on carbon. The vacuum lies along +z.", "cell_in_the_plane": [[11.05, 0.0], [-0.3, 10.82]], "molecules": ["Si 4.39 6.04 20.39; C 4.08 4.78 21.71; C 5.83 7.13 20.84; Cl 2.68 7.32 20.41", "Si 1.79 2.77 18.45; C 1.06 4.13 19.45; C 0.55 1.47 17.98; Cl 3.22 1.77 19.59", "Si 6.44 10.09 18.15; C 5.18 8.74 18.01; C 8.20 9.53 18.36; Cl 6.05 11.31 19.78", "Si 8.36 5.28 18.45; C 9.22 3.84 17.65; C 9.43 6.35 19.51; Cl 7.14 4.20 19.81"], "atoms_of_the_face_that_they_are_bonded_to": "O 6.32 11.05 16.82; O 2.58 3.41 17.15; O 7.48 6.14 17.42; O 4.43 5.42 18.89"}, "run_times": ["search for a layer's packing with the learned potential PET-MAD and D3(BJ), 6 runs (115 to 165 atoms): 227 to 488 s each on 32 vCPUs (Intel Xeon).", "r²SCAN+rVV10 relaxation, with the learned potential PET-MAD choosing the steps, 3 runs (105 to 132 atoms): 19 to 891 s each on 16 vCPUs (AMD EPYC, Intel Xeon).", "r²SCAN+rVV10 single point, with a search for lower electronic states, 8 runs (105 to 150 atoms): 85 to 406 s each on 16 vCPUs (AMD EPYC, Intel Xeon).", "anneals by molecular dynamics, and relaxations with a learned potential, and not DFT, 5 runs (114 to 150 atoms): 109 to 209 s each on one shared H100.", "r²SCAN+rVV10 start of a relaxation, with the learned potential PET-MAD choosing the steps, 25 runs (114 to 150 atoms): 35 to 258 s each on 16 vCPUs (AMD EPYC, Intel Xeon).", "r²SCAN+rVV10 relaxation of a molecule in the DFT code, with the learned potential PET-MAD choosing the steps, 2 runs (2 to 11 atoms): 14 to 74 s each on 8 vCPUs (AMD EPYC, Intel Xeon).", "r²SCAN+rVV10 single point of a molecule in the DFT code, with a search for lower electronic states, 2 runs (2 to 11 atoms): 15 to 52 s each on 8 vCPUs (AMD EPYC, Intel Xeon).", "search for a layer's weakest molecule with the learned potential PET-MAD and D3(BJ) (145 atoms): 135 s on 16 vCPUs (AMD EPYC).", "rev-vdW-DF2 single point, with a search for lower electronic states, 7 runs (105 to 150 atoms): 43 to 125 s each on 16 vCPUs (AMD EPYC, Intel Xeon).", "optB88-vdW single point, with a search for lower electronic states, 7 runs (105 to 150 atoms): 46 to 559 s each on 16 vCPUs (AMD EPYC, Intel Xeon).", "HSE06-D3(BJ) single point, with a search for lower electronic states (105 atoms): 22 s on one H200.", "ωB97M-V single point, with a search for lower electronic states (105 atoms): 39 s on one H200.", "HSE06-D3(BJ) single point, with a search for lower electronic states, 6 runs (114 to 150 atoms): 444 to 2,266 s each on 16 vCPUs (AMD EPYC, Intel Xeon).", "ωB97M-V single point, with a search for lower electronic states, 6 runs (114 to 150 atoms): 2,201 to 7,601 s each on 16 vCPUs (AMD EPYC, Intel Xeon).", "rev-vdW-DF2 single point of a molecule in the DFT code, with a search for lower electronic states, 2 runs (2 to 11 atoms): 16 to 67 s each on 8 vCPUs (AMD EPYC, Intel Xeon).", "optB88-vdW single point of a molecule in the DFT code, with a search for lower electronic states, 2 runs (2 to 11 atoms): 15 to 37 s each on 8 vCPUs (AMD EPYC, Intel Xeon).", "HSE06-D3(BJ) single point of a molecule in the DFT code, with a search for lower electronic states, 2 runs (2 to 11 atoms): 15 to 89 s each on 8 vCPUs (AMD EPYC, Intel Xeon).", "ωB97M-V single point of a molecule in the DFT code, with a search for lower electronic states, 2 runs (2 to 11 atoms): 36 to 314 s each on 8 vCPUs (AMD EPYC, Intel Xeon)."]}